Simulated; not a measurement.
{"formula": "Hf4AuC2As", "space_group": "P-6m2", "property": "relaxed structure and formation energy", "method": {"name": "r²SCAN", "program": "dft", "known_error": "On alloys and other crystals with few anions or none in our tests, it missed measured formation enthalpies by 0.05 eV per atom and volumes by 1.5% on average. Its competing phases and elements may have used any of our builds. Put on one zero, their energies agreed within 0.13 meV per atom in nine of ten, but about one magnetic run in fifty ended in another state."}, "notes": ["A learned potential took the relaxation's first steps, and DFT finished it. No distortion of lower symmetry was looked for, except any that an order of spins or orbitals brings, so the crystal may be unstable against one.", "The values with spin–orbit coupling rest on a further run, with no atom moved. All the others leave it out.", "The hull is built from a list of measured and predicted phases of these elements, in the same method. Most of those were relaxed by a learned potential and then loosely by DFT, which in a few left the potential's cell as it was.", "In our tests the cohesive energies of 22 transition metals missed by 0.4 eV per atom on average, and a compound carries its elements' errors in proportion.", "The states at the Fermi level are averaged over about 0.1 eV.", "A label such as Hf1 counts that element's sites, in the structure's order.", "Our list of phases has no other structure of this formula, so none was compared."], "values": {"formation_energy_eV_per_atom": -0.936, "energy_above_hull_meV_per_atom": 57, "cohesive_energy_eV_per_atom": 6.81, "band_gap_eV": 0.0, "states_at_fermi_level_per_eV_per_atom": 0.41, "unenhanced_sommerfeld_coefficient_mJ_per_K2_per_mol_of_atoms": 0.97, "density_g_per_cm3": 13.02, "volume_Å3_per_atom": 16.1, "magnetic_order": "none", "formation_energy_with_spin_orbit_eV_per_atom": -0.942, "band_gap_with_spin_orbit_eV": 0.0, "states_at_fermi_level_with_spin_orbit_per_eV_per_atom": 0.41, "dimensions_of_bonding": 3, "is_polar": false, "nearest_neighbours_Å": {"Hf–C": 2.3, "Hf–As": 2.71, "Hf–Au": 2.91}, "neighbours": {"Hf1": "3 C at 2.30 Å, 3 As at 2.71 Å and 10 Hf (3 at 3.17, 6 at 3.37 and 1 at 3.78 Å) [HfC₃As₃ octahedron, angles 77 to 94°]", "Hf2": "3 C at 2.33 Å, 3 Au at 2.91 Å and 9 Hf (3 at 3.17 and 6 at 3.37 Å)", "Au": "6 Hf at 2.91 Å and 6 Au at 3.37 Å [distorted anticuboctahedron]", "C": "6 Hf (3 at 2.30 and 3 at 2.33 Å)", "As": "6 Hf at 2.71 Å"}, "lowest_mixture_of_other_formulas": [{"formula": "Hf6C4As", "space_group": "Cmcm", "share_of_atoms": 0.688, "formation_energy_eV_per_atom": -1.072, "structure_is_by_analogy": true}, {"formula": "HfAu2", "space_group": "I4/mmm", "share_of_atoms": 0.188, "formation_energy_eV_per_atom": -0.596, "structure_is_from": "the Materials Project"}, {"formula": "HfAs", "space_group": "P6_3/mmc", "share_of_atoms": 0.125, "formation_energy_eV_per_atom": -1.151, "structure_is_from": "the Materials Project"}], "energy_above_that_mixture_meV_per_atom": 57}, "structure": {"cell": {"a": 3.366, "c": 13.131}, "sites": [["Hf", "2g", 0, 0, 0.356], ["Hf", "2h", "1/3", "2/3", 0.1648], ["Au", "1a", 0, 0, 0], ["C", "2i", "2/3", "1/3", 0.2621], ["As", "1d", "1/3", "2/3", 0.5]], "relaxed_in": "r²SCAN", "before_relaxation": {"source": "a calculated one from the Open Quantum Materials Database", "space_group": "P-6m2", "cell": {"a": 3.357, "c": 13.312}, "sites": [["Hf", "2g", 0, 0, 0.354], ["Hf", "2h", "1/3", "2/3", 0.1659], ["Au", "1a", 0, 0, 0], ["C", "2i", "2/3", "1/3", 0.2609], ["As", "1d", "1/3", "2/3", 0.5]]}}, "notes_on_the_results": {"notes": ["Through its 3 C and 3 As, Hf1 shares a face with 1 Hf, edges with 9 Hf, and corners with 9 Hf (Hf–C/As–Hf 138 to 179°). Through its 3 C, Hf2 shares edges with 3 Hf, and corners with 9 Hf (Hf–C–Hf 93 to 179°). That count leaves out Au.", "The formation energy is relative to hcp Hf, fcc Au, graphite and black As (not its usual form).", "No lower state came from starting with parallel or opposed spins."]}, "run_times": {"relaxation_and_ground_state": ["The learned potential PET-MAD, first guess at the structure, which DFT may not use (8 atoms): 16 s on 4 vCPUs (AMD EPYC).", "r²SCAN single point, 9 runs (8 atoms): from 11 s (363 k-points, light settings) to 35 s (98 k-points, spin-polarised) on 4 vCPUs (AMD EPYC), summing to 3.2 min.", "r²SCAN single point, 3 runs (16 atoms, spin-polarised, light settings): from 20 s (242 k-points) to 38 s (288 k-points) on 16 vCPUs (AMD EPYC), summing to 94 s.", "r²SCAN relaxation (8 atoms, 363 k-points, 7 steps): 30 s on 4 vCPUs (AMD EPYC).", "r²SCAN relaxation (8 atoms, 900 k-points, 4 steps): 16 s on 16 vCPUs (AMD EPYC).", "r²SCAN single point with band energies (8 atoms, 432 k-points, bands at 148 k-points): 31 s on 4 vCPUs (AMD EPYC).", "r²SCAN single point with density of states (8 atoms, 243 k-points, 1,944-point k-mesh for the density of states): 27 s on 4 vCPUs (AMD EPYC).", "r²SCAN+SOC single point with density of states (8 atoms, 243 k-points, 1,944-point k-mesh for the density of states): 35 s on 16 vCPUs (AMD EPYC).", "Together these used 58 vCPU-minutes."]}}